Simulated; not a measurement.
{"formula": "LuBiCd2O6", "space_group": "R-3", "property": "band gap", "method": {"name": "HSE06, without phonons or spin–orbit coupling, but for the values that name the coupling", "program": "dft", "known_error": "In our tests on 31 oxides and halides of Zn, Cd, Ga, In, Ge, Sn or Sb, HSE06's gap was nearly always narrower than the measured one, by 0.55 eV on average."}, "notes": ["The change that spin–orbit coupling makes to the gap is from HSE06 made self-consistent with it."], "values": {"band_gap_eV": 2.52, "gap_type": "direct", "valence_top_at": "Γ", "conduction_bottom_at": "Γ", "least_direct_gap_eV": 2.52, "band_gap_with_spin_orbit_eV": 2.53, "least_direct_gap_with_spin_orbit_eV": 2.53}, "structure": {"cell": {"a": 5.702, "c": 14.516}, "sites": [["Lu", "3a", 0, 0, 0], ["Bi", "3b", 0, 0, 0.5], ["Cd", "6c", 0, 0, 0.2706], ["O", "18f", 0.0196, 0.3909, 0.2527]], "relaxed_in": "r²SCAN", "starting_structure": "a calculated one, made by putting other elements into a structure from the Materials Project or the Crystallography Open Database and relaxing it with the learned potential PET-OMat"}, "ground_state": {"method": "r²SCAN", "program": "dft", "energy_above_hull_meV_per_atom": 14, "band_gap_eV": 1.55, "band_gap_with_spin_orbit_eV": 1.45, "magnetic_order": "none"}, "notes_on_the_results": {"notes": ["The remaining notes are on the crystal's structure and ground state.", "The crystal lies 14 meV per atom above another structure of this formula, one built by analogy with a form of Ca₂LuBiO₆, in space group P2_1/c."]}, "run_times": {"this_property": ["HSE06 single point with band energies, 2 runs (10 atoms, bands at 1 k-point): 9 s (4×4×4 k-mesh) and 10 s (3×3×3 k-mesh) on 16 vCPUs (Intel Xeon).", "HSE06+SOC single point with band energies (10 atoms, 3×3×3 k-mesh, bands at 1 k-point): 53 s on 16 vCPUs (Intel Xeon).", "Together these used 19 vCPU-minutes."]}}